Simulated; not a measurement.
{"formula": "Ca2PtZn3Ge4", "space_group": "P-4m2", "property": "optical response and colour of a metal", "method": {"name": "r²SCAN", "program": "dft", "known_error": "In our tests on 21 metals, its reflectance near 633 nm missed the measured one by 4 percentage points in the median, but by 19 to 28 in copper, TiN and AuAl₂, and in an earlier test by 38 in VN."}, "notes": ["The spectrum is that of independent particles, without local fields or spin–orbit coupling. The free electrons' damping isn't calculated, but taken as 0.1 eV. The transitions between bands are smeared by 0.1 eV, and their lifetimes, which would smooth peaks and dips, are left out.", "A reflectance is a flat surface's at normal incidence, and the colour is that of its mirror reflection in daylight. They and ε are means over polarisations. The film is free-standing and has that mean ε, and the sunlight is AM1.5G. The sphere is far smaller than the wavelength, and a value for a range is a mean over photon energy. The dip is the lowest clear local minimum from 390 to 750 nm, and its place is only rough.", "The lowest plasmon is taken as the first energy at which ε₁ rises through zero with an ε₂ under 2, or under 5 if that zero is sharp. The strongest peak of energy loss can lie far higher. Over 8 eV ε₁ often grazes zero, so the plasmon can be many eV wide, and another zero could have counted. Its energy hasn't been tested against measurement."], "values": {"unscreened_plasma_energy_of_free_electrons_eV": 4.85, "least_unscreened_plasma_energy_over_polarisations_eV": 3.53, "polarisation_of_plasmon_and_onset": "across c", "lowest_plasmon_eV": 14.42, "interband_onset_eV": null, "reflectance_percent": {"450 nm": 51, "550 nm": 50, "633 nm": 54, "650 nm": 56}, "permittivity_at_633_nm": {"ε1": 0.1, "ε2": 14}, "dip_in_reflectance": {"wavelength_nm": 490, "reflectance_percent": 48}, "interband_ε2": {"0.5 eV": 59, "0.75 eV": 33, "1 eV": 32, "1.25 eV": 26, "1.5 eV": 14, "2 eV": 14, "3 eV": 16, "5 eV": 8.0}, "colour_CIELAB": {"L*": 76, "a*": 3, "b*": -1, "C*": 3}, "sunlight_absorbed_by_an_opaque_piece_percent": 38, "daylight_through_a_10_nm_film_percent": 29, "width_of_hyperbolic_range_eV": 0.0, "absorption_of_a_small_sphere_in_water_um2_per_um3": {"400 to 700 nm": 16, "700 to 1350 nm": 5.2}, "mean_interband_ε2_from_800_to_2500_nm": 30}, "structure": {"cell": {"a": 4.218, "c": 10.641}, "sites": [["Ca", "2g", 0, 0.5, 0.2408], ["Pt", "1a", 0, 0, 0], ["Zn", "1b", 0.5, 0.5, 0], ["Zn", "2g", 0, 0.5, 0.6379], ["Ge", "1c", 0.5, 0.5, 0.5], ["Ge", "1d", 0, 0, 0.5], ["Ge", "2g", 0, 0.5, 0.8664]], "relaxed_in": "r²SCAN", "starting_structure": "a calculated one from the Alexandria database"}, "ground_state": {"method": "r²SCAN", "program": "dft", "energy_above_hull_meV_per_atom": 69, "magnetic_order": "none"}, "notes_on_the_results": {"notes": ["The free electrons' plasma energy is 4.85 eV (5.4 across c and 3.5 along c). The plasmon is given for light polarised across c, where the crystal conducts best. That polarisation's ε₁ first rises through zero at 2.45 eV, but with an ε₂ of 13 that is too damped to count as a plasmon. The lowest zero that is sharp, or has little loss, is the plasmon at 14.42 eV.", "Up to 8 eV, the mean ε₂ of the transitions between bands has a local peak of 17 at 2.8 eV. For light polarised across c, the ε₂ of the transitions between bands is already over 1 at 0.3 eV, the lowest energy that is looked at, so no onset is given. A clear window, in which it stays under 1 just above the plasmon, is looked for only where the plasmon lies under 5 eV.", "At 633 nm, by axis, ε is −5.0 + 10i across c and 10 + 21i along c. Depending on the polarisation, it reflects 55% across c and 50% along c, a contrast of 6 points by the unrounded values.", "The absorption of a small sphere of it in water has no strong, clear peak between 0.5 and 5 eV, but rises to 69 μm² per μm³ by 5 eV. The sphere's plasmon needs ε₁ near −3.5 and a small ε₂.", "From 1.31 eV to 2.44 eV, ε₁ is negative for one polarisation and positive for another, and that is the widest of several such stretches. But to count as hyperbolic it has to be larger in size than ε₂ in both, and no such range is 0.05 eV wide. Within that stretch it comes nearest at 1.68 eV, where ε is −15 + 13i across c and 12 + 13i along c."]}, "run_times": {"this_property": ["r²SCAN single point with independent-particle optics (10 atoms, 300 k-points, 75-point k-mesh for the optics, 137 bands, k·p interpolation between the k-points): 78 s on 4 vCPUs (AMD EPYC)."]}}